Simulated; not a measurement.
{"series": "Ions by the loss of F from CF2Iₙ, in the gas", "what_changes": "the number of I ligands, n", "about": "These values are gathered from the members' own records, and the series may have further members that aren't given here. A pair of members is compared in the methods that have both. The methods disagree on it if two put it in opposite orders, each by more than any stated margin, and it's otherwise too close to tell if one is within that margin. Signs are counted likewise. A percentage is null where the mean size is within the margin. Agreement between methods doesn't show that they're right.", "quantities": [{"quantity": "the threshold at 0 K of dissociative attachment, with the electron on what is lost, in eV", "methods_and_checks": ["A threshold is the least energy that an electron has to bring for the parts at rest, with no barrier or resonance calculated, and a negative one means that the step gives out energy. Single points in PySCF, in a triple-zeta basis with diffuse functions (quadruple zeta for CCSD(T)), on ωB97X-D3(BJ) structures, with a shared spin–orbit shift and, unless the value is vertical, zero-point energy. A member may never have been made. Each ion has the lowest form that any start reached. Other isomers weren't searched for, and may lie lower. Thresholds of attachment aren't checked against measurements."], "members": [{"member": "e⁻ + CF2 → CF + F⁻", "ωB97M-V": 2.04, "PBE0-D3(BJ)": 2.02, "r²SCAN-D4": 1.99, "B2GP-PLYP-D3(BJ)": 1.84, "CCSD(T)": 1.94}, {"member": "e⁻ + CF2I → CFI + F⁻", "ωB97M-V": 0.81, "PBE0-D3(BJ)": 1.09, "r²SCAN-D4": 1.07, "B2GP-PLYP-D3(BJ)": 0.82, "CCSD(T)": 0.71}, {"member": "e⁻ + CF2I2 → CFI2 + F⁻", "ωB97M-V": 1.45, "PBE0-D3(BJ)": 1.36, "r²SCAN-D4": 1.31, "B2GP-PLYP-D3(BJ)": 1.26, "CCSD(T)": 1.34}], "agreement": {"margin": 0.05, "all methods": {"on_each_member's_sign": {"agree": 3, "disagree": 0}, "on_each_pair's_order": {"agree": 3, "disagree": 0}}, "PBE0-D3(BJ) against ωB97M-V": {"on_each_member's_sign": {"agree": 3, "disagree": 0}, "on_each_pair's_order": {"agree": 3, "disagree": 0}, "mean_difference": 0.0567, "mean_absolute_difference_as_percent_of_the_mean_size": 9.1, "mean_absolute_difference_in_changes_between_members_as_percent_of_their_mean_size": 30.1}, "r²SCAN-D4 against ωB97M-V": {"on_each_member's_sign": {"agree": 3, "disagree": 0}, "on_each_pair's_order": {"agree": 3, "disagree": 0}, "mean_difference": 0.0233, "mean_absolute_difference_as_percent_of_the_mean_size": 10.5, "mean_absolute_difference_in_changes_between_members_as_percent_of_their_mean_size": 32.5}, "B2GP-PLYP-D3(BJ) against ωB97M-V": {"on_each_member's_sign": {"agree": 3, "disagree": 0}, "on_each_pair's_order": {"agree": 3, "disagree": 0}, "mean_difference": -0.127, "mean_absolute_difference_as_percent_of_the_mean_size": 9.3, "mean_absolute_difference_in_changes_between_members_as_percent_of_their_mean_size": 17.1}, "CCSD(T) against ωB97M-V": {"on_each_member's_sign": {"agree": 3, "disagree": 0}, "on_each_pair's_order": {"agree": 3, "disagree": 0}, "mean_difference": -0.103, "mean_absolute_difference_as_percent_of_the_mean_size": 7.2, "mean_absolute_difference_in_changes_between_members_as_percent_of_their_mean_size": 0.8}}}, {"quantity": "the threshold at 0 K of dissociative ionisation, in eV", "methods_and_checks": ["A threshold is the least energy that an electron has to bring for the parts at rest, with no barrier or resonance calculated, and a negative one means that the step gives out energy. Single points in PySCF, in a triple-zeta basis with diffuse functions (quadruple zeta for CCSD(T)), on ωB97X-D3(BJ) structures, with a shared spin–orbit shift and, unless the value is vertical, zero-point energy. A member may never have been made. Each ion has the lowest form that any start reached. Other isomers weren't searched for, and may lie lower. The check that follows covers only the members that are marked as within it. On 16 measured thresholds of dissociative ionisation (of halomethanes, three hydrides and three carbonyls), ωB97M-V is off by a mean of 0.25 eV (2.1%), which passes the limit of 3% that was set beforehand, as do its trends."], "members": [{"member": "e⁻ + CF2 → CF⁺ + F + 2 e⁻", "note": "It's within the check.", "ωB97M-V": 14.47, "PBE0-D3(BJ)": 14.63, "r²SCAN-D4": 14.73, "B2GP-PLYP-D3(BJ)": 14.43, "CCSD(T)": 14.35}, {"member": "e⁻ + CF2I → CFI⁺ + F + 2 e⁻", "ωB97M-V": 13.47, "PBE0-D3(BJ)": 13.46, "r²SCAN-D4": 13.47, "B2GP-PLYP-D3(BJ)": 13.36, "CCSD(T)": 13.37}, {"member": "e⁻ + CF2I2 → CFI2⁺ + F + 2 e⁻", "note": "It's within the check.", "ωB97M-V": 12.43, "PBE0-D3(BJ)": 12.28, "r²SCAN-D4": 12.28, "B2GP-PLYP-D3(BJ)": 12.21, "CCSD(T)": 12.33}], "agreement": {"margin": 0.05, "all methods": {"on_each_member's_sign": {"agree": 3, "disagree": 0}, "on_each_pair's_order": {"agree": 3, "disagree": 0}}, "PBE0-D3(BJ) against ωB97M-V": {"on_each_member's_sign": {"agree": 3, "disagree": 0}, "on_each_pair's_order": {"agree": 3, "disagree": 0}, "mean_difference": 0.0, "mean_absolute_difference_as_percent_of_the_mean_size": 0.8, "mean_absolute_difference_in_changes_between_members_as_percent_of_their_mean_size": 15.2}, "r²SCAN-D4 against ωB97M-V": {"on_each_member's_sign": {"agree": 3, "disagree": 0}, "on_each_pair's_order": {"agree": 3, "disagree": 0}, "mean_difference": 0.0367, "mean_absolute_difference_as_percent_of_the_mean_size": 1.0, "mean_absolute_difference_in_changes_between_members_as_percent_of_their_mean_size": 20.1}, "B2GP-PLYP-D3(BJ) against ωB97M-V": {"on_each_member's_sign": {"agree": 3, "disagree": 0}, "on_each_pair's_order": {"agree": 3, "disagree": 0}, "mean_difference": -0.123, "mean_absolute_difference_as_percent_of_the_mean_size": 0.9, "mean_absolute_difference_in_changes_between_members_as_percent_of_their_mean_size": 8.8}, "CCSD(T) against ωB97M-V": {"on_each_member's_sign": {"agree": 3, "disagree": 0}, "on_each_pair's_order": {"agree": 3, "disagree": 0}, "mean_difference": -0.107, "mean_absolute_difference_as_percent_of_the_mean_size": 0.8, "mean_absolute_difference_in_changes_between_members_as_percent_of_their_mean_size": 1.0}}}, {"quantity": "the threshold at 0 K of dissociative attachment, with the electron on what remains, in eV", "methods_and_checks": ["A threshold is the least energy that an electron has to bring for the parts at rest, with no barrier or resonance calculated, and a negative one means that the step gives out energy. Single points in PySCF, in a triple-zeta basis with diffuse functions (quadruple zeta for CCSD(T)), on ωB97X-D3(BJ) structures, with a shared spin–orbit shift and, unless the value is vertical, zero-point energy. A member may never have been made. Each ion has the lowest form that any start reached. Other isomers weren't searched for, and may lie lower. Thresholds of attachment aren't checked against measurements."], "members": [{"member": "e⁻ + CF2 → CF⁻ + F", "ωB97M-V": 4.92, "PBE0-D3(BJ)": 4.66, "r²SCAN-D4": 4.58, "B2GP-PLYP-D3(BJ)": 4.75, "CCSD(T)": 4.86}, {"member": "e⁻ + CF2I → CFI⁻ + F", "ωB97M-V": 2.56, "PBE0-D3(BJ)": 2.62, "r²SCAN-D4": 2.6, "B2GP-PLYP-D3(BJ)": 2.54, "CCSD(T)": 2.51}, {"member": "e⁻ + CF2I2 → CFI2⁻ + F", "ωB97M-V": 2.31, "PBE0-D3(BJ)": 2.22, "r²SCAN-D4": 2.12, "B2GP-PLYP-D3(BJ)": 2.2, "CCSD(T)": 2.17}], "agreement": {"margin": 0.05, "all methods": {"on_each_member's_sign": {"agree": 3, "disagree": 0}, "on_each_pair's_order": {"agree": 3, "disagree": 0}}, "PBE0-D3(BJ) against ωB97M-V": {"on_each_member's_sign": {"agree": 3, "disagree": 0}, "on_each_pair's_order": {"agree": 3, "disagree": 0}, "mean_difference": -0.0967, "mean_absolute_difference_as_percent_of_the_mean_size": 4.2, "mean_absolute_difference_in_changes_between_members_as_percent_of_their_mean_size": 12.3}, "r²SCAN-D4 against ωB97M-V": {"on_each_member's_sign": {"agree": 3, "disagree": 0}, "on_each_pair's_order": {"agree": 3, "disagree": 0}, "mean_difference": -0.163, "mean_absolute_difference_as_percent_of_the_mean_size": 5.8, "mean_absolute_difference_in_changes_between_members_as_percent_of_their_mean_size": 14.6}, "B2GP-PLYP-D3(BJ) against ωB97M-V": {"on_each_member's_sign": {"agree": 3, "disagree": 0}, "on_each_pair's_order": {"agree": 3, "disagree": 0}, "mean_difference": -0.1, "mean_absolute_difference_as_percent_of_the_mean_size": 3.1, "mean_absolute_difference_in_changes_between_members_as_percent_of_their_mean_size": 5.7}, "CCSD(T) against ωB97M-V": {"on_each_member's_sign": {"agree": 3, "disagree": 0}, "on_each_pair's_order": {"agree": 3, "disagree": 0}, "mean_difference": -0.0833, "mean_absolute_difference_as_percent_of_the_mean_size": 2.6, "mean_absolute_difference_in_changes_between_members_as_percent_of_their_mean_size": 3.4}}}]}